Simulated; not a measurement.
{"formula": "Mn6Ge2P", "space_group": "P-62m", "property": "relaxed structure and formation energy", "method": {"name": "r²SCAN", "program": "dft", "known_error": "On magnetic metals in our tests, it missed measured formation enthalpies by 0.08 eV per atom and volumes by 2% on average. Its competing phases and elements may have used any of our builds. Put on one zero, their energies agreed within 0.13 meV per atom in nine of ten, but about one magnetic run in fifty ended in another state."}, "notes": ["A learned potential took the relaxation's first steps, and DFT finished it. No distortion of lower symmetry was looked for, except any that an order of spins or orbitals brings, so the crystal may be unstable against one.", "The hull is built from a list of measured and predicted phases of these elements, in the same method. Most of those were relaxed by a learned potential and then loosely by DFT, which in a few left the potential's cell as it was.", "In our tests the cohesive energies of 22 transition metals missed by 0.4 eV per atom on average, and a compound carries its elements' errors in proportion.", "The states at the Fermi level are averaged over about 0.1 eV.", "A label such as Mn1 counts that element's sites, in the structure's order.", "Our list of phases has no other structure of this formula, so none was compared.", "r²SCAN can give a metal moments that are too large, or that the real one lacks, and can choose the wrong order.", "r²SCAN's large moments on Mn made several metals' volumes over 5% too large in our tests."], "structure": {"cell": {"a": 6.392, "c": 3.391}, "sites": [["Mn", "3f", 0.2463, 0, 0], ["Mn", "3g", 0.6064, 0, 0.5], ["Ge", "2c", "1/3", "2/3", 0], ["P", "1b", 0, 0, 0.5]], "relaxed_in": "r²SCAN", "before_relaxation": {"source": "a guess, made by putting other elements into another crystal's structure, and relaxing or resizing it with learned potentials", "space_group": "P-62m", "cell": {"a": 6.543, "c": 3.318}, "sites": [["Mn", "3f", 0.2503, 0, 0], ["Mn", "3g", 0.6104, 0, 0.5], ["Ge", "2c", "1/3", "2/3", 0], ["P", "1b", 0, 0, 0.5]]}}, "values": {"formation_energy_eV_per_atom": -0.332, "energy_above_hull_meV_per_atom": 0, "cohesive_energy_eV_per_atom": 3.72, "band_gap_eV": 0.0, "states_at_fermi_level_per_eV_per_atom": 0.21, "unenhanced_sommerfeld_coefficient_mJ_per_K2_per_mol_of_atoms": 0.49, "density_g_per_cm3": 7.0, "volume_Å3_per_atom": 13.34, "magnetic_order": "ferromagnetic", "kind_of_order_is_decided_in_this_method": true, "net_moment_μB_per_formula_unit": 17.76, "dimensions_of_bonding": 3, "is_polar": false, "nearest_neighbours_Å": {"Mn–P": 2.31, "Mn–Ge": 2.46}, "neighbours": {"Mn1": "2 P at 2.31 Å, 2 Ge at 2.46 Å and 8 Mn (2 at 2.73, 4 at 2.78 and 2 at 2.86 Å)", "Mn2": "1 P at 2.52 Å, 4 Ge at 2.60 Å and 6 Mn (4 at 2.78 and 2 at 2.86 Å)", "Ge": "9 Mn (3 at 2.46 and 6 at 2.60 Å)", "P": "9 Mn (6 at 2.31 and 3 at 2.52 Å) [PMn₉ tricapped trigonal prism]"}, "shortest_distances_of_other_pairs_Å": {"Ge–Ge": 3.39}, "lowest_mixture_of_other_formulas": [{"formula": "Mn4GeP", "space_group": "Pnma", "share_of_atoms": 0.667, "formation_energy_eV_per_atom": -0.383, "structure_is_from": "Alexandria"}, {"formula": "Mn5Ge3", "space_group": "P6_3/mcm", "share_of_atoms": 0.178, "formation_energy_eV_per_atom": -0.193, "structure_is_from": "the Materials Project"}, {"formula": "Mn5Ge2", "space_group": "Ibam", "share_of_atoms": 0.156, "formation_energy_eV_per_atom": -0.169, "structure_is_from": "the Materials Project"}], "energy_above_that_mixture_meV_per_atom": -16}, "notes_on_the_results": {"notes": ["The formation energy is relative to antiferromagnetic δ-Mn (lower in r²SCAN than its usual form), diamond Ge and black P (measured enthalpies usually start from red P or else from white P, which lies higher).", "The relaxed crystal is itself among the listed phases, one built by analogy with a form of Ni₆Ge₂P.", "Its electrons could fill whole bands, but these overlap the next by at least 1.54 eV."]}, "run_times": {"relaxation_and_ground_state": ["The learned potential PET-OMat, first guess at the structure, which DFT may not use (9 atoms): 9 s on 4 vCPUs (Intel Xeon).", "r²SCAN single point, 7 runs (9 atoms, spin-polarised): from 8 s (112 k-points) to 42 s (960 k-points) on 4 vCPUs (AMD EPYC), summing to 2.7 min.", "r²SCAN single point, 7 runs (spin-polarised): from 13 s (18 atoms, 198 k-points, light settings) to 27 s (18 atoms, 360 k-points) on 16 vCPUs, summing to 2.2 min.", "r²SCAN relaxation, 4 runs (spin-polarised): from 13 s (9 atoms, 432 k-points, 6 steps) to 68 s (18 atoms, 6×6×6 k-mesh, 8 steps) on 16 vCPUs (AMD EPYC), summing to 2.7 min.", "r²SCAN single point with band energies (9 atoms, 960 k-points, bands at 184 k-points, spin-polarised): 21 s on 16 vCPUs (AMD EPYC).", "Together these used 96 vCPU-minutes."]}}